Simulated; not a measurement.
{"formula": "La4Pt2In", "space_group": "Pbam", "property": "magnetic ground state among collinear orders", "method": {"name": "r²SCAN", "program": "dft", "known_error": "On metals with no moment on V to Ni or in an f shell in our tests, it told rightly whether a magnet has a net moment or is an antiferromagnet in 4 of 7, gave moments to 7 of 18 that have no magnetic order, and made weak magnets' moments several times too large. Its competing phases and elements may have used any of our builds. Put on one zero, their energies agreed within 0.13 meV per atom in nine of ten, but about one magnetic run in fifty ended in another state."}, "notes": ["The moments are spins alone, and a site's is that within a sphere whose radius is about 0.4 of its atom's shortest bond.", "A label such as La1 counts that element's sites, in the structure's order.", "The values with spin–orbit coupling rest on a further run, with no atom moved and the spins started along c. All the others leave it out.", "The polarisation is averaged over about 0.1 eV."], "caution": "Some of these results are doubtful; see the notes after them.", "values": {"magnetic_order": "ferromagnetic", "kind_of_order_is_decided_in_this_method": true, "net_moment_μB_per_formula_unit": 0.85, "magnetisation_T": 0.049, "site_moments_μB": {"La1": 0.07, "La2": 0.06, "In": 0.04}, "spin_polarisation_at_fermi_level_percent": 5, "with_spin_orbit": {"net_spin_moment_μB_per_formula_unit": 0.88}, "without_it_on_the_same_k_points": {"net_spin_moment_μB_per_formula_unit": 0.91}, "list_of_orders": [{"order": "parallel spins", "energy_meV_per_magnetic_atom": 0}, {"order": "no moments", "energy_meV_per_magnetic_atom": 11.4}]}, "structure": {"cell": {"a": 7.518, "b": 10.917, "c": 4.965}, "sites": [["La", "4g", 0.2406, 0.4276, 0], ["La", "4h", 0.1205, 0.6895, 0.5], ["Pt", "4g", 0.1058, 0.1785, 0], ["In", "2b", 0, 0, 0.5]], "relaxed_in": "r²SCAN", "starting_structure": "a calculated one from the Alexandria database"}, "ground_state": {"method": "r²SCAN", "program": "dft", "energy_above_hull_meV_per_atom": 100}, "notes_on_the_results": {"notes": ["By their coarse meshes of k-points, the list's energies can be several meV off.", "DFT often gives a metal weak moments that the real one lacks, so this one's may not be real.", "This is the lowest state found from seven collinear starts. The list's distances and energies, per La, are from rougher runs with fewer k-points, on the structure relaxed from parallel spins. With the two compared states relaxed and with the full k-points, the best other state lies 6.8 meV per La higher. Most of the moment lies outside the spheres of the atoms that count as magnetic, so these energies aren't couplings between those atoms' spins."]}}